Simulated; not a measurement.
{"formula": "MgCuAgZn", "space_group": "F-43m", "property": "orbital make-up of the electronic states", "method": {"name": "r²SCAN, with Löwdin's projections of the states", "program": "our DFT code", "known_error": "In our tests on 61 crystals, our DFT code and VASP agreed within 0.05 eV on a centre and 1 point on a share nine times in ten, but another choice of orbitals often changes a share by 10 to 60% of itself, and typically moves a centre by 0.1 eV, or by 0.3 for an early metal's d and 0.7 for a metal's p."}, "notes": ["Our DFT code projects the states on free atoms' orbitals, made orthogonal by Löwdin's method, and our own script averages over energy, so counts and shares are approximate.", "A shell's centre is the mean energy of the middle 80% of its filled states, over all its element's atoms, and its marks are the means around their 10% and 90% points. Its count includes its share of the bonds, so a formally empty shell has one too.", "In our tests against measurement (in arXiv:1505.05245 and arXiv:2007.11150), r²SCAN put the d states of Zn and Cd 1.6 to 3.2 eV too high.", "Energies are from the Fermi level, and states are counted down to −12 eV, or −17 for Zn 3d. A shell may have gaps between its marks, so its centre is a mean and needn't be a level. Weight in a distant band can pull a mark far out, and the centre too.", "Densities of states are of both spins, and are converged to about 5%, except beside narrow peaks and in dips. Those at the Fermi level are averaged over about 0.1 eV, so beside a steep edge they take in its tail."], "caution": "Some of these results are doubtful; see the notes after them.", "values": {"filled_shells": {"Cu 3d": {"electrons_per_atom": 9.9, "centre_eV": -3.1, "lower_mark_eV": -3.8, "upper_mark_eV": -2.6}, "Ag 4d": {"electrons_per_atom": 9.9, "centre_eV": -5.6, "lower_mark_eV": -6.6, "upper_mark_eV": -4.6}, "Zn 3d": {"electrons_per_atom": 10.0, "centre_eV": -7.58, "lower_mark_eV": -7.7, "upper_mark_eV": -7.0}}, "states_at_the_fermi_level_per_eV_per_atom": 0.26, "mean_states_per_eV_per_atom_in_ranges_from_the_fermi_level": {"−1.5 to 0 eV": 0.3, "−0.3 to 0 eV": 0.27, "0 to 0.3 eV": 0.25, "0 to 1.5 eV": 0.21}, "shares_at_the_fermi_level_percent": {"Cu 3d": 6, "Ag 4d": 3, "the rest": 91}, "states_at_the_fermi_level_per_eV_per_atom_of_its_element": {"Cu 3d": 0.06, "Ag 4d": 0.032, "Zn 3d": 0.005}}, "structure": {"cell": {"a": 6.23}, "sites": [["Mg", "4a", 0, 0, 0], ["Cu", "4c", 0.25, 0.25, 0.25], ["Ag", "4d", 0.75, 0.75, 0.75], ["Zn", "4b", 0.5, 0.5, 0.5]], "relaxed_in": "r²SCAN", "starting_structure": "a calculated one from the Open Quantum Materials Database"}, "ground_state": {"method": "r²SCAN", "program": "our DFT code", "energy_above_hull_meV_per_atom": 84, "magnetic_order": "none"}, "notes_on_the_results": {"notes": ["Within 1.5 eV of the Fermi level the density of states, per eV and atom and averaged over about 0.1 eV, is highest (0.35) at the lower end of that range. Within 1.5 eV of the Fermi level it is lowest (0.18) at +1.30 eV.", "The rest of the states lies in shells that aren't named, such as most elements' outer s, or in no orbital, as between the atoms. At the Fermi level it is so large that the named shells are a poor description. Most metals' empty p shells aren't projected on, so their neighbours' counts and shares take in part of that weight."]}, "run_times": {"this_property": ["Our DFT code, r²SCAN single point with density of states (4 atoms, 10×10×10 k-mesh, 18×18×18 k-mesh for the density of states): 15 s on 4 vCPUs (AMD EPYC)."]}}